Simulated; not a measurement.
{"formula": "LiPuOSe", "space_group": "P4/nmm", "property": "orbital make-up of the electronic states", "method": {"name": "r²SCAN, with Löwdin's projections of the states", "program": "our DFT code", "known_error": "In our tests on 61 crystals, our DFT code and VASP agreed within 0.05 eV on a centre and 1 point on a share nine times in ten, but another choice of orbitals often changes a share by 10 to 60% of itself, and typically moves a centre by 0.1 eV, or by 0.3 for an early metal's d and 0.7 for a metal's p."}, "notes": ["Our DFT code projects the states on free atoms' orbitals, made orthogonal by Löwdin's method, and our own script averages over energy, so counts and shares are approximate.", "A shell's centre is the mean energy of the middle 80% of its filled states, over all its element's atoms, and its marks are the means around their 10% and 90% points. Its count includes its share of the bonds, so a formally empty shell has one too.", "What a shell has below the lowest energy that is counted, as in the 2s bands of N, O and F, is left out, so its count can be short.", "Energies are from the valence-band top, and states are counted down to −12 eV. A shell may have gaps between its marks, so its centre is a mean and needn't be a level. Weight in a distant band can pull a mark far out, and the centre too.", "In reality the 5f states of Pu are much changed by spin–orbit coupling and by correlation, which are left out, so their figures are only a rough guide.", "The shares of the highest filled and the lowest empty state are means over any states that are degenerate with them. Those within 0.3 eV can differ, since a flatter band nearby can outweigh that state.", "The rest of the states lies in shells that aren't named, such as most elements' outer s, or in no orbital, as between the atoms. Most metals' empty p shells aren't projected on, so their neighbours' counts and shares take in part of that weight.", "The d shell of Pu is wide enough to take in part of the neighbours' states, so its weight in the filled states can be too high.", "These states are calculated without spin–orbit coupling, which would split Se 4p.", "The remaining notes are on the crystal's structure and ground state.", "A partly filled 5f shell has several states in r²SCAN, and a calculation can end in one that is up to 0.1 eV per atom above the lowest, with another gap and another ranking of the magnetic orders.", "r²SCAN puts the filled 5f levels of plutonium too high and the empty ones too low, so the real gap may be much wider than r²SCAN's.", "r²SCAN can choose the wrong magnetic order, or give one to a crystal that really has none."], "caution": "The crystal's structure or ground state is in some doubt; see the notes after the results.", "structure": {"origin_choice": 2, "cell": {"a": 3.985, "c": 8.991}, "sites": [["Li", "2a", 0.75, 0.25, 0], ["Pu", "2c", 0.25, 0.25, 0.3654], ["O", "2b", 0.75, 0.25, 0.5], ["Se", "2c", 0.25, 0.25, 0.8248]], "relaxed_in": "r²SCAN", "starting_structure": "a calculated one from the Alexandria database"}, "values": {"filled_shells": {"Pu 6d": {"electrons_per_atom": 1.3, "centre_eV": -4.86, "lower_mark_eV": -6.0, "upper_mark_eV": -2.6}, "Pu 5f": {"electrons_per_atom": 5.2, "centre_eV": -1.11, "lower_mark_eV": -3.2, "upper_mark_eV": -0.2}, "O 2p": {"electrons_per_atom": 4.7, "centre_eV": -5.0, "lower_mark_eV": -6.0, "upper_mark_eV": -3.5}, "Se 4p": {"electrons_per_atom": 5.0, "centre_eV": -3.43, "lower_mark_eV": -4.7, "upper_mark_eV": -2.5}}, "shares_within_0.3_eV_of_the_valence_band_top_percent": {"Pu 5f": 92, "Se 4p": 3, "Pu 6d": 2, "O 2p": 2, "the rest": 2}, "shares_within_0.3_eV_of_the_conduction_band_bottom_percent": {"Pu 5f": 89, "Pu 6d": 6, "Se 4p": 2, "O 2p": 2, "the rest": 1}, "shares_of_the_highest_filled_state_percent": {"Pu 5f": 87, "Se 4p": 6, "O 2p": 3, "Pu 6d": 2, "the rest": 2}, "shares_of_the_lowest_empty_state_percent": {"Pu 5f": 86, "Pu 6d": 12, "Se 4p": 1, "the rest": 1}, "other_spins_edge_below_the_valence_band_top_eV": 2.02, "other_spins_edge_above_the_conduction_band_bottom_eV": 1.3, "top_and_bottom_have_opposite_spins": false}, "ground_state": {"method": "r²SCAN", "program": "our DFT code", "energy_above_hull_meV_per_atom": 2, "magnetic_order": "ferromagnetic", "kind_of_order_is_decided_in_this_method": false}, "notes_on_the_results": {"notes": ["The remaining notes are on the crystal's structure and ground state.", "The ground state's moments on plutonium are the spins alone, without the orbital moments that spin–orbit coupling brings. The real moments on plutonium, and their order, may be quite different, or they may vanish.", "The magnetic order is undecided, since an order that lay near or below parallel spins in rougher runs has no final run on this structure.", "The ground state's band edges weren't searched for again with spin–orbit coupling, so its gap with that may be too wide."]}, "run_times": {"this_property": ["Our DFT code, r²SCAN single point with density of states (32 atoms, 60 k-points, 350-point k-mesh for the density of states, spin-polarised): 6.5 min on 16 vCPUs (Intel Xeon)."]}}